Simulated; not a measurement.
{"formula": "LuF3", "space_group": "Pm-3m", "property": "electric field gradients and quadrupole couplings", "method": {"name": "r²SCAN", "program": "dft", "known_error": "In our tests on 74 crystals, 83 quadrupole couplings of various elements lay typically 10% from the measured ones, and within 25% four times in five, though small ones can be far off."}, "notes": ["The gradients are for atoms at rest. Vzz is the tensor's principal value of largest size.", "Spin–orbit coupling is left out, which can move the gradients at and beside Lu. In our tests it moved some heavy elements' by next to nothing, and Bi's in Bi₂Se₃ by over half.", "The remaining notes are on the crystal's structure and ground state.", "r²SCAN puts Lu's filled 4f levels above fluorine's 2p band, so a fluoride's gap can be too narrow in r²SCAN. In our tests two Lu fluorides' gaps lay 1.2 to 1.3 eV under those with Y in place of Lu, against 0.2 to 0.3 in HSE06.", "The gap of a halide in r²SCAN is typically 25 to 35% too narrow, by our tests."], "caution": "The crystal's structure or ground state is in some doubt; see the notes after the results.", "structure": {"cell": {"a": 4.265}, "sites": [["Lu", "1a", 0, 0, 0], ["F", "3d", 0.5, 0, 0]], "relaxed_in": "r²SCAN", "starting_structure": "a calculated one from the Alexandria database"}, "values": {"sites": {"Lu": {"Vzz_1e21_V_per_m2": 0.0}, "F": {"Vzz_1e21_V_per_m2": 4.56, "asymmetry": 0.0, "Vzz_axis": "along ⟨100⟩ (towards a neighbouring Lu)"}}}, "ground_state": {"method": "r²SCAN", "program": "dft", "energy_above_hull_meV_per_atom": 79, "magnetic_order": "none"}, "notes_on_the_results": {"notes": ["Among the atoms of F, Vzz lies along 3 different directions.", "By Löwdin's projections, F's p orbital along the axis of Vzz holds 1.83 electrons, and the two across it 1.89 each on average. These counts move charge from anions to cations, so they compare only between sites with like neighbours, and to about 0.03 electron. In our tests an imbalance of under 0.2 electron followed the gradient poorly.", "The remaining notes are on the crystal's structure and ground state.", "The crystal lies 79 meV per atom above another structure of this formula, one built by analogy with a form of ErF₃, in space group Pnma."]}, "run_times": {"this_property": ["r²SCAN single point with electric field gradients (4 atoms, 500 k-points): 4 s on 4 vCPUs (Intel Xeon).", "r²SCAN single point (4 atoms, 500 k-points): 7 s on 4 vCPUs (Intel Xeon).", "Together these used 44 vCPU-seconds."]}}